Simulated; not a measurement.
{"subject": "Diffusion of one S adatom on Cu(110)", "series": ["Adatoms on Cu(110), in which the adatom changes", "S adatoms on metals' fcc (110) faces, in which the substrate's metal changes"], "substrate": "The cell has Cu₈₄ and one adatom, in 10.07 × 10.68 Å at 90°, and is 23.1 Å high. It was cut from the fcc crystal (a = 3.561 Å in r²SCAN+rVV10), with close-packed rows along x, and its lowest 36 atoms are held. The clean slab was relaxed in each semilocal method, also from one random shake, which found nothing lower by over 0.02 eV. No other reconstruction was tried, whatever the real face does.", "method": {"r²SCAN+rVV10": "Plane-wave PAW in the DFT code, with a cutoff of 450 eV (the middle of a smooth one), 3 × 3 k-points centred on Γ, Gaussian smearing of 0.15 eV extrapolated to zero, and a dipole correction. Sites and saddles were run without spin, unless a test of each found a lower magnetic state. Each site and saddle is converged to 0.03 eV/Å on DFT's own forces, and each saddle's DFT curvature along its path is negative or nearly zero, unless a doubt says otherwise. Forces had an SCF tolerance of 1e-6 eV an atom, which is looser than the default. Each energy had the default, and the program's search for lower electronic states.", "PBEsol": "Converged in the same way at its own lattice constant (+0.1%), with a cutoff of 420 eV. Its points began at r²SCAN+rVV10's, and it had no search of its own for other sites or paths.", "RPBE": "Converged in the same way at its own lattice constant (+3.2%), with a cutoff of 420 eV. Its points began at r²SCAN+rVV10's, and it had no search of its own for other sites or paths.", "search": "The learned potential PET-MAD-S v1.6.0 and then PET-OMAD-S v1.0.0, corrected to this case's 10 r²SCAN+rVV10 points, proposed the structures. From 7 unlike places it found 1 site and traced 2 paths between sites. Exchange with the surface's atoms isn't covered. Every energy here is DFT's, but which sites a saddle joins, and the stability of each point in other directions, rest on that corrected potential.", "left_out": "The energies have no zero-point or thermal part, and no spin–orbit coupling. The cell is neutral, and the surface has no defects but those named."}, "known_errors": ["Against 87 measured barriers on flat faces, mostly of metals, r²SCAN+rVV10's median error is 26% (0.08 eV), more often too high than too low, which misses our mark of 20%. Between cases that share an adatom or a substrate and differ by over 0.1 eV, it has the right order in 169 of 186 pairs, with a mean error of 47% of the mean difference. The measurements have errors too, and those of different laboratories sometimes differ severalfold. On the 67 that all three have, the median errors are 25% in r²SCAN+rVV10, 26% in PBEsol and 19% in RPBE.", "Against 26 measured adsorption energies of metal atoms, nearly all on metals, r²SCAN+rVV10's median error is 26% (0.53 eV; always guessing the measured median gives 15%), and it binds too strongly in 21. That misses our mark of 10%.", "A harder search from other starts, begun on another potential, was made for 24 random cases of this sort. It changed none of 31 barriers by over 0.03 eV, and 2 more had a value in only one of the searches. Rearranged structures are only met by chance, and it met one over 0.1 eV below the usual search's lowest in 1 of those cases. In one its lowest site was 1.6 eV (20%) higher.", "In 15 random cases on flat metals, two more layers with a finer k-mesh and more vacuum changed barriers by a mean of 0.01 eV (2% of their mean size) and at most 0.03 eV, and adsorption energies by a mean of 0.04 eV (1% or less of their mean size) and at most 0.14 eV. In 1 case the larger cell gave no barrier. In one more the two cells' lowest sites were unlike structures, 2.8 eV apart.", "In 11 random cases on flat metals, a wider cell changed barriers by a mean of 0.01 eV (3% of their mean size) and at most 0.07 eV, and adsorption energies by a mean of 0.04 eV (1% of their mean size) and at most 0.11 eV. In one more the two cells' lowest sites were unlike structures, 1.1 eV apart."], "meanings": "An adsorption energy is from the clean slab and the free atom, and is negative where the atom binds. A barrier for hopping is the highest saddle on the lowest route that was found from the adatom's lowest site to a copy of it, less that site's energy. A structure counts as rearranged, and not as a site, if an atom of the slab has left its place, or if the adatom lies over 2 Å below where it would touch the slab from above (by covalent radii).", "energies_eV": {"barrier for hopping, in the easiest direction": {"r²SCAN+rVV10": 0.405, "PBEsol": 0.385, "RPBE": 0.336}, "barrier for hopping, in any other direction": {"r²SCAN+rVV10": 1.05, "PBEsol": 1.063, "RPBE": 0.754}, "adsorption energy": {"r²SCAN+rVV10": -5.226, "PBEsol": -5.4, "RPBE": -4.366}}, "agreement_between_methods": ["The barrier for hopping spans 0.069 eV among these 3 methods, or 18% of their mean size.", "The adsorption energy spans 1.034 eV among these 3 methods, or 21% of their mean size.", "They agree on the sign of each energy that more than one of them gives."], "rates_per_second": {"about": "At 25, 100, 250 and 400 °C, for crossing one copy of that saddle from the site that its barrier counts from, by transition-state theory with no tunnelling or recrossing. Every method takes r²SCAN+rVV10's prefactors, which treat the adatom alone, on a held slab, as a quantum harmonic oscillator. The prefactors haven't been checked against measurements, and an error of 0.1 eV in a barrier changes a rate 49-fold at 25 °C and 5.6-fold at 400 °C.", "hopping, in the easiest direction": {"prefactor": "2.8e12, 2.9e12, 2.9e12, 2.9e12 (from vibrations of 4.4, 5.6 and 7.4 THz at the site, and 7.0 and 9.0 THz across the saddle)", "r²SCAN+rVV10": "4.0e5, 9.7e6, 3.6e8, 2.7e9", "PBEsol": "8.8e5, 1.8e7, 5.6e8, 3.8e9", "RPBE": "5.9e6, 8.3e7, 1.7e9, 8.8e9", "fastest_over_slowest": "15, 8.5, 4.6, 3.3"}, "hopping, in any other direction": {"prefactor": "2.2e12, 2.3e12, 2.3e12, 2.3e12 (from vibrations of 4.4, 5.6 and 7.4 THz at the site, and 7.6 and 10.1 THz across the saddle)", "r²SCAN+rVV10": "4.0e-6, 1.5e-2, 1.8e2, 3.2e4", "PBEsol": "2.4e-6, 1.0e-2, 1.3e2, 2.6e4", "RPBE": "4.0e-1, 1.5e2, 1.3e5, 5.3e6", "fastest_over_slowest": "1.7e5, 1.5e4, 9.5e2, 2.1e2"}}, "routes_in_r²SCAN+rVV10": {"barrier for hopping, in the easiest direction": "The route runs along the close-packed rows. On the corrected potential the route has 1 move, of 2.5 Å, and advances by (-2.5, 0.0) Å.", "barrier for hopping, in any other direction": "The route runs across the close-packed rows. On the corrected potential the route has 1 move, of 3.6 Å, and advances by (0.0, -3.6) Å."}, "sites_and_saddles_in_r²SCAN+rVV10": {"lowest site": {"place": "a hollow of the trough", "nearest_neighbours_A": "4 Cu at 2.35, 1 Cu at 2.36", "height_over_the_clean_slab's_outermost_atom_A": 1.07, "most_displaced_atom_of_the_slab": "Cu, by 0.15 Å", "adatom's_Bader_charge_e": -0.76, "adatom's_Hirshfeld_moment_muB": 0.0, "change_in_the_work_function_eV": 0.15, "atoms_around_the_adatom_A": "S 0.00 0.00 0.00; Cu 1.28 1.70 -1.00; Cu -1.28 1.70 -1.00; Cu -1.28 -1.70 -1.00; Cu 1.28 -1.70 -1.00; Cu 0.00 0.00 -2.36; Cu 2.55 0.00 -2.27; Cu -2.55 0.00 -2.27; Cu -1.26 1.80 -3.51; Cu 1.27 1.80 -3.51; Cu 1.27 -1.80 -3.51; Cu -1.26 -1.80 -3.51; Cu 0.00 -3.53 -2.19; Cu 0.00 3.53 -2.19"}, "saddle of the hop in the easiest direction": {"energy_over_the_lowest_site_eV": 0.405, "place": "a long bridge, in the trough", "nearest_neighbours_A": "2 Cu at 2.18, 2 Cu at 2.45", "height_over_the_clean_slab's_outermost_atom_A": 1.02, "most_displaced_atom_of_the_slab": "Cu, by 0.19 Å", "adatom's_Bader_charge_e": -0.72, "adatom's_Hirshfeld_moment_muB": 0.0, "change_in_the_work_function_eV": 0.15, "adatom's_rough_share_of_the_motion_along_the_path": 0.88, "atoms_around_the_adatom_A": "S 0.00 0.00 0.00; Cu 0.00 -1.96 -0.96; Cu 0.00 1.96 -0.96; Cu -1.27 0.00 -2.10; Cu 1.27 0.00 -2.10; Cu 2.54 -1.83 -1.01; Cu 2.54 1.83 -1.01; Cu -2.54 -1.83 -1.01; Cu -2.54 1.83 -1.01; Cu 0.00 -1.78 -3.44; Cu 0.00 1.78 -3.44"}, "saddle of the hop in another direction": {"energy_over_the_lowest_site_eV": 1.05, "place": "a short bridge, on a row", "nearest_neighbours_A": "2 Cu at 2.12", "height_over_the_clean_slab's_outermost_atom_A": 1.73, "most_displaced_atom_of_the_slab": "Cu, by 0.13 Å", "adatom's_Bader_charge_e": -0.63, "adatom's_Hirshfeld_moment_muB": 0.0, "change_in_the_work_function_eV": 0.46, "adatom's_rough_share_of_the_motion_along_the_path": 0.97, "atoms_around_the_adatom_A": "S 0.00 0.00 0.00; Cu -1.34 0.00 -1.64; Cu 1.34 0.00 -1.64; Cu 0.00 -1.77 -2.87; Cu 0.00 1.77 -2.88; Cu 1.26 -3.56 -1.73; Cu -1.26 -3.56 -1.73; Cu 1.26 3.56 -1.73; Cu -1.26 3.56 -1.73; Cu -3.80 0.00 -1.74; Cu 3.80 0.00 -1.74"}}, "clean_surface": {"work_function_eV": {"r²SCAN+rVV10": 4.44, "PBEsol": 4.48, "RPBE": 4.18}, "top_layer's_d_band_centre_from_the_Fermi_level_eV": {"r²SCAN+rVV10": {"Cu": -2.43}}}, "free_atom": {"moment_muB": {"r²SCAN+rVV10": 2.0, "PBEsol": 2.0, "RPBE": 2.0}}, "run_times": ["r²SCAN+rVV10 relaxation of a bulk metal in the DFT code (1 atoms): 8 s on 8 vCPUs (AMD EPYC).", "r²SCAN+rVV10 relaxation of a clean slab (84 atoms): 425 s on 16 vCPUs (AMD EPYC).", "search for sites and paths on the learned potential PET-MAD-S v1.6.0 (85 atoms): 131 s on 8 vCPUs (AMD EPYC).", "r²SCAN+rVV10 single points that steer the search in the DFT code, 2 runs (85 atoms): 12 to 18 s each on one H100.", "search for sites and paths on the learned potential PET-OMAD-S v1.0.0, corrected to the DFT points so far, 2 runs (85 atoms): 144 to 178 s each on 8 vCPUs (Intel Xeon).", "r²SCAN+rVV10 points that settle a minimum, and its search for lower states, in the DFT code (85 atoms): 48 s on one H100.", "r²SCAN+rVV10 points that settle a saddle, and its search for lower states, in the DFT code, 2 runs (85 atoms): 43 to 45 s each on one H100.", "r²SCAN+rVV10 single point of a clean slab, with the search for lower states, in the DFT code (84 atoms): 434 s on 16 vCPUs (AMD EPYC).", "r²SCAN+rVV10 states of a free atom in the DFT code (1 atoms): 236 s on 8 vCPUs (AMD EPYC).", "r²SCAN+rVV10 single points for the adatom's vibrations in the DFT code, 3 runs (85 atoms): 23 to 25 s each on one H100.", "PBEsol relaxation of a bulk metal in the DFT code (1 atoms): 7 s on 8 vCPUs (AMD EPYC).", "PBEsol relaxation of a clean slab, 2 runs (84 atoms): 30 to 245 s each on 16 vCPUs (AMD EPYC).", "PBEsol single point of a clean slab, with the search for lower states, in the DFT code (84 atoms): 241 s on 16 vCPUs (AMD EPYC).", "PBEsol states of a free atom in the DFT code (1 atoms): 37 s on 8 vCPUs (AMD EPYC).", "PBEsol points that settle a minimum, and its search for lower states, in the DFT code (85 atoms): 28 s on one H100.", "PBEsol points that settle a saddle, and its search for lower states, in the DFT code, 2 runs (85 atoms): 35 to 45 s each on one H100.", "RPBE relaxation of a bulk metal in the DFT code (1 atoms): 6 s on 8 vCPUs (AMD EPYC).", "RPBE relaxation of a clean slab, 2 runs (84 atoms): 29 to 254 s each on 16 vCPUs (AMD EPYC).", "RPBE single point of a clean slab, with the search for lower states, in the DFT code (84 atoms): 245 s on 16 vCPUs (AMD EPYC).", "RPBE states of a free atom in the DFT code (1 atoms): 31 s on 8 vCPUs (AMD EPYC).", "RPBE points that settle a minimum, and its search for lower states, in the DFT code (85 atoms): 27 s on one H100.", "RPBE points that settle a saddle, and its search for lower states, in the DFT code, 2 runs (85 atoms): 28 to 30 s each on one H100."]}